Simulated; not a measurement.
{"title": "Dissociative adsorption, on bare Rh(111): Ru(dmbd)(CO)₃ dissociates at its bond to CO", "sort": "dissociative adsorption", "process": "Steps of this sort occur in chemical vapour and atomic layer deposition. These molecules and this surface are one of many combinations that were calculated for comparison, and need not be a working process.", "equation": "Ru(dmbd)(CO)₃ → Ru(dmbd)(CO)₂* + CO*", "notation": "A star marks what is bound to the surface. dmbd is 2,3-dimethylbutadiene and CO is carbonyl.", "surface": "bare Rh(111)", "molecules": ["Ru(dmbd)(CO)₃, tricarbonyl(2,3-dimethylbutadiene)ruthenium"], "series": [{"series": "on several surfaces: Ru(dmbd)(CO)₃ dissociates at its bond to CO", "what_changes": "the surface", "here": "bare Rh(111)"}], "method": {"slab": "The slab was cut from the bulk crystal, with 4 atomic layers. The lowest 2 are held at the bulk's places. The cell has r²SCAN+rVV10's own lattice constants. For this record DFT relaxed all but the 32 held atoms of the slab's 64 (Rh₆₄), in a periodic cell of 10.71 by 10.71 Å at 120° (0.99 nm²) that is 27.5 Å high.", "dft": "Plane-wave PAW DFT in our DFT code, with a cutoff of 540 eV (around which the plane waves fade out), a 3×3 mesh of k-points centred on Γ, Gaussian smearing of 0.2 eV and a dipole correction. Each gas is one molecule in a box, at the same cutoff. Structures were converged on r²SCAN+rVV10's own forces, to 0.03 eV/Å unless a doubt says otherwise, by our optimiser, in which a learned potential only chooses the next point. Each energy is then a single point with a search for lower electronic states, magnetic ones included. That search keeps the metal's magnetic order. The values in rev-vdW-DF2 and RPBE are such single points on r²SCAN+rVV10's structures, and not those methods' own minima or saddles. RPBE has no dispersion term, so can put a state that dispersion binds, as it does a large adsorbed molecule, far too high.", "search": "Paths were searched with the potential PET-MAD (PET-MAD-S 1.6, learned from r²SCAN without spin), with D3(BJ) added. From 6 choices of reacting atoms it relaxed 224 poses with the bonds half made, tried to climb from 35 of them to saddles, and drove the bonds from 20 other starts, and found 50 paths, repeats included. The choices were of these sorts: over one Rh atom; with the molecule's Ru brought to a Rh atom bonded to nine Rh, and its C to a Rh atom bonded to nine Rh; with only the ligand brought to a Rh atom bonded to nine Rh. A second learned potential made 168 further searches for saddles and relaxed 200 poses of the adsorbed gas. 9 of the lowest paths were then tried in DFT. The record gives one that runs downhill from the gas if there is one, and otherwise the lowest, preferring those without side reactions. A lower path, or another reaction altogether, may exist. Any barrier between the gas and the path's start wasn't searched for in DFT."}, "known_errors": ["This sort of step missed our check against measurements. Against 10 barriers from the gas to the dissociation of H₂, CH₄ and NH₃ on elemental metals, derived from experiments, r²SCAN+rVV10 was off by 0.34 eV on average (55% of their mean size), and too low in 9. Of 24 differences over 0.3 eV between those cases, r²SCAN+rVV10 had the right sign in 24, and was off by 0.26 eV (35%) on average. Most of the references are for a rigid face, where ours relaxes. That of H₂ on Ru is on the way in from the gas, where ours is a later saddle. No precursor was checked.", "In 97 random steps of this kind, searched with one potential, a second search with twice the tries found a path more than 0.1 eV lower, or one with no barrier, in 16, where barriers averaged 0.9 eV. Three slower ones hadn't ended, and neither search can find a mechanism that wasn't among its routes.", "On our structures, mostly of non-metals, VASP's single points repeated 133 of r²SCAN+rVV10's barriers to 0.008 eV on average (1% of their mean size), and 159 reaction energies to 0.012 eV (1%). A finer k-mesh moved such values by under 0.01 eV on average (under 1%), and by 0.17 eV at most.", "Energies are electronic ones, extrapolated to no smearing, with no zero-point, thermal or entropy terms and no spin–orbit coupling. They hold for this slab and coverage, and the slab's size wasn't varied for this case."], "doubts": ["Some of these results are doubtful; see the notes after them."], "reacting_bonds": {"site_and_mechanism": "with only the ligand brought to a Rh atom bonded to nine Rh", "bonds_to_break": ["Ru65–C84"], "pairs_that_the_search_drew_together": ["C84–Rh55"]}, "outcome": "No barrier was found along this path. DFT followed it downhill to the reacted state. It starts 0.02 eV above the reactants apart, with the gas's nearest atom 3.6 Å from one of the surface's. The gas can also stay whole, as the adsorbed complex, and the barrier from that is unknown.", "values": [{"quantity": "barrier from the path's start to its end", "definition": "No saddle was found, in r²SCAN+rVV10. The other methods didn't test that.", "eV": {"r²SCAN+rVV10": 0.0}}, {"quantity": "adsorption energy", "definition": "The energy of the adsorbed complex less that of the reactants apart. It's negative where the gas binds, before it reacts. Only places near the reacting sites were searched.", "eV": {"r²SCAN+rVV10": -3.51, "rev-vdW-DF2": -2.91, "RPBE": -0.55}, "agreement": "The slab's 2 methods with dispersion agree on the sign, and span 0.60 eV, or 17% of r²SCAN+rVV10's value. RPBE, without dispersion, has the same sign as r²SCAN+rVV10."}, {"quantity": "reaction energy", "definition": "The energy of the path's end less that of the reactants apart. It's negative where the step releases energy. The product is the minimum in which this path ends, and may not be the lowest.", "eV": {"r²SCAN+rVV10": -3.98, "rev-vdW-DF2": -3.33, "RPBE": -0.79}, "agreement": "The slab's 2 methods with dispersion agree on the sign, and span 0.65 eV, or 16% of r²SCAN+rVV10's value. RPBE, without dispersion, has the same sign as r²SCAN+rVV10."}, {"quantity": "reaction energy to the lowest product found", "definition": "The same equation's energy, to the lowest product of a separate search over sites and conformers, which a learned potential proposed and DFT relaxed. No path to that product was calculated. This case's series take this value. Its route or site, before it relaxed: with the molecule's Ru brought to a Rh atom bonded to nine Rh, and its C to a Rh atom bonded to nine Rh. In it C82 is bonded to O83, Rh52, Rh53 and Rh56.", "eV": {"r²SCAN+rVV10": -4.58, "rev-vdW-DF2": -3.98, "RPBE": -1.61}, "agreement": "The slab's 2 methods with dispersion agree on the sign, and span 0.60 eV, or 13% of r²SCAN+rVV10's value. RPBE, without dispersion, has the same sign as r²SCAN+rVV10."}], "notes": ["In rev-vdW-DF2 the atoms' moments differ much from r²SCAN+rVV10's in the surface before the step, the path's end and the adsorbed complex.", "In RPBE the atoms' moments differ much from r²SCAN+rVV10's in the surface before the step, the path's end and the adsorbed complex."], "states": {"about": "All of these are r²SCAN+rVV10's, unless a key names another method. An atom's number is its place in the cell, and a bonded neighbour is any atom within about 1.3 times the sum of the covalent radii, which at a saddle can be a mere contact. Energies count from the surface before the step, with any arriving gas far away. Stiff vibrations are the harmonic ones above 1300 cm⁻¹, of the atoms around the reacting bonds alone. Atoms' moments are Hirshfeld's. Where a molecule has no bound empty level, its LUMO is a state of its box. A d band's centre is taken from 10 eV below the Fermi level to 5 eV above. The dipole is the whole cell's, and is positive where its positive end is on top.", "in_order": [{"state": "the surface before the step", "is": "a minimum", "bonded_neighbours_Å": {"Rh55": "9 Rh at 2.66 to 2.68"}, "bader_charges_e": {"Rh55": -0.05}, "moments_muB": {"cell": 0.5, "Rh55": -0.46}, "work_function_eV": 5.22, "d_band_centres_from_the_fermi_level_eV": {"Rh55": -1.95}, "cell's_moment_by_method_muB": {"r²SCAN+rVV10": 0.5, "rev-vdW-DF2": 0.0, "RPBE": 0.0}, "dipole_e_Å": 0.01}, {"state": "the arriving gas", "is": "a molecule of RuC₉H₁₀O₃", "lengths_Å": {"Ru65–C84": 1.91}, "stiff_vibrations_per_cm": [2051], "bonded_neighbours_Å": {"Ru65": "C84 1.91, C82 1.91, C86 1.91, C71 2.20, C66 2.20, C69 2.21, C67 2.21", "C84": "O85 1.15, Ru65 1.91"}, "bader_charges_e": {"Ru65": 0.87, "C84": 0.99}, "homo_lumo_gap_eV": {"r²SCAN+rVV10": 4.22}}, {"state": "the adsorbed complex", "is": "a minimum off the path, the lowest that was found with the gas whole, which may lie at another site", "energy_eV": -3.51, "lengths_Å": {"Ru65–C84": 2.1, "C82–Rh55": 1.92, "C86–Rh50": 1.94}, "stiff_vibrations_per_cm": [1822], "bonded_neighbours_Å": {"Rh50": "C86 1.94, 9 Rh at 2.68 to 2.74, Ru65 2.70", "Rh55": "C82 1.92, 9 Rh at 2.67 to 2.80, Ru65 2.77", "Ru65": "C86 2.07, C84 2.10, C82 2.14, C71 2.17, C69 2.21, C66 2.22, C67 2.25, Rh50 2.70, Rh51 2.77, Rh55 2.77", "C82": "O83 1.19, Rh55 1.92, Ru65 2.14", "C84": "O85 1.18, Rh51 1.96, Ru65 2.10", "C86": "O87 1.20, Rh50 1.94, Ru65 2.07"}, "bader_charges_e": {"Rh50": 0.0, "Rh55": 0.01, "Ru65": 0.71, "C82": 0.8, "C84": 0.85, "C86": 0.77, "sum over the atoms from the gas": -0.41}, "moments_muB": {"cell": 1.54, "Rh50": -0.11, "Rh55": -0.11, "Ru65": 0.01, "C82": 0.0, "C84": 0.0, "C86": 0.0}, "work_function_eV": 4.23, "dipole_e_Å": 0.54, "other_bonds_since_the_reactants": "Rh50–Ru65, Rh50–C86, Rh51–Ru65, Rh51–C84, Rh55–Ru65 and Rh55–C82 formed"}, {"state": "the path's start", "is": "no minimum, but the point from which DFT's free relaxation began, as the potential's search placed it", "energy_eV": 0.02, "lengths_Å": {"Ru65–C84": 1.97, "C84–Rh55": 3.97}}, {"state": "the path's end", "is": "a minimum", "energy_eV": -3.98, "lengths_Å": {"Ru65–C84": 3.43, "C84–Rh55": 2.05}, "stiff_vibrations_per_cm": [1712], "bonded_neighbours_Å": {"Rh55": "C84 2.05, 9 Rh at 2.68 to 2.80, Ru65 2.75", "Ru65": "C82 1.83, C86 1.96, C66 2.17, C67 2.22, C69 2.34, Rh56 2.59, Rh60 2.73, Rh55 2.75", "C84": "O85 1.19, Rh55 2.05, Rh54 2.06, Rh50 2.07"}, "bader_charges_e": {"Rh55": 0.0, "Ru65": 0.71, "C84": 0.75, "sum over the atoms from the gas": -0.44}, "moments_muB": {"cell": 1.66, "Rh55": -0.11, "Ru65": 0.01, "C84": 0.0}, "work_function_eV": 4.41, "dipole_e_Å": 0.45, "other_bonds_since_the_reactants": "Rh50–C84, Rh54–C84, Rh55–Ru65, Rh56–Ru65, Rh56–C86, Rh60–Ru65 and Rh60–C71 formed, and Ru65–C71 parted"}]}, "structures": {"about": "Positions in Å of the reacting groups and the atoms that hold them, with the vacuum along +z. The slab is periodic in its plane, so two bonded atoms may be printed a cell apart. The minima and saddles are r²SCAN+rVV10's.", "the path's start": "Rh50 4.02 -0.77 12.51; Rh54 6.70 -0.77 12.51; Rh55 5.36 1.55 12.52; Rh56 4.02 3.87 12.52; Rh60 6.70 3.87 12.52; Ru65 5.17 3.31 17.14; C66 5.72 4.26 19.00; C67 6.49 3.05 18.83; C68 6.40 1.90 19.79; C69 7.34 3.03 17.68; C70 8.19 1.84 17.32; C71 7.28 4.13 16.80; H72 4.98 4.26 19.79; H73 6.17 5.22 18.82; H74 5.48 1.96 20.37; H75 6.40 0.94 19.27; H76 7.25 1.91 20.48; H77 7.82 0.90 17.72; H78 9.20 2.00 17.72; H79 8.28 1.76 16.23; H80 7.84 4.03 15.89; H81 7.18 5.14 17.15; C82 3.51 2.79 17.84; O83 2.49 2.50 18.28; C84 5.24 1.45 16.48; O85 5.25 0.32 16.69; C86 4.41 4.96 16.45; O87 3.99 6.03 16.41", "the path's end": "Rh50 4.00 -0.78 12.56; Rh54 6.72 -0.78 12.56; Rh55 5.37 1.58 12.66; Rh56 4.00 3.88 12.55; Rh60 6.76 3.87 12.75; Ru65 5.09 3.26 14.82; C66 5.56 4.48 16.54; C67 6.33 3.29 16.65; C68 6.08 2.32 17.78; C69 7.27 3.00 15.63; C70 8.03 1.71 15.67; C71 7.71 4.02 14.67; H72 4.78 4.65 17.27; H73 5.99 5.39 16.13; H74 5.15 2.56 18.29; H75 6.04 1.29 17.44; H76 6.90 2.41 18.51; H77 7.41 0.84 15.88; H78 8.81 1.77 16.44; H79 8.56 1.53 14.72; H80 8.81 3.86 14.48; H81 7.58 5.05 15.00; C82 3.80 2.26 15.66; O83 2.96 1.63 16.15; C84 5.36 -0.04 13.93; O85 5.38 -0.20 15.11; C86 3.80 4.66 14.37; O87 3.13 5.57 14.78"}, "notes_on_the_results": {"doubts": ["In r²SCAN+rVV10 this slab is slightly lower with weak magnetic moments, which are probably an artefact of the functional."]}, "run_times": ["search for the step's paths with the learned potential PET-MAD and D3(BJ) (87 atoms): 2,384 s on 16 vCPUs (AMD EPYC).", "first guesses at the step's saddles with the learned potential PET-MAD and D3(BJ) (87 atoms): 414 s on 16 vCPUs (AMD EPYC).", "searches for saddles and their ends with a learned potential, and not DFT, 3 runs (87 atoms): 23 to 1,037 s each on one shared H100.", "turning groups about their bonds, with no energies: 2 s on 4 vCPUs (AMD EPYC).", "relaxations with a learned potential, and not DFT, 2 runs (87 atoms): 34 to 51 s each on one shared H100.", "checks of the proposed structures with the learned potential PET-MAD and D3(BJ), 2 runs (87 atoms): 41 to 132 s each on 8 vCPUs (AMD EPYC).", "r²SCAN+rVV10 relaxation in our DFT code, with the learned potential PET-MAD choosing the steps (64 atoms): 126 s on 16 vCPUs (AMD EPYC).", "r²SCAN+rVV10 single point in our DFT code, with a search for lower electronic states (64 atoms): 2,441 s on 16 vCPUs (AMD EPYC).", "r²SCAN+rVV10 relaxation in our DFT code, with the learned potential PET-MAD choosing the steps, 9 runs (64 to 87 atoms): 311 to 3,117 s each on 32 vCPUs (AMD EPYC, Intel Xeon).", "r²SCAN+rVV10 single point in our DFT code, with a search for lower electronic states, 11 runs (64 to 87 atoms): 334 to 845 s each on 32 vCPUs (AMD EPYC, AMD EPYC 9755, Intel Xeon).", "r²SCAN+rVV10 relaxation of a molecule in our DFT code, with the learned potential PET-MAD choosing the steps (23 atoms): 62 s on 16 vCPUs (AMD EPYC).", "r²SCAN+rVV10 single point of a molecule in our DFT code, with a search for lower electronic states (23 atoms): 45 s on 16 vCPUs (AMD EPYC).", "r²SCAN+rVV10 search for saddles and their ends in our DFT code, with the learned potential PET-MAD choosing the steps (87 atoms): 15,131 s on 32 vCPUs (AMD EPYC).", "search for the lowest product with the learned potential PET-MAD and D3(BJ) (87 atoms): 472 s on 16 vCPUs (AMD EPYC).", "rev-vdW-DF2 single point in our DFT code, with a search for lower electronic states, 2 runs (64 to 87 atoms): 107 to 330 s each on 32 vCPUs (AMD EPYC, Intel Xeon).", "RPBE single point in our DFT code, with a search for lower electronic states, 2 runs (64 to 87 atoms): 135 to 288 s each on 32 vCPUs (AMD EPYC, AMD EPYC 9755).", "rev-vdW-DF2 single point of a molecule in our DFT code, with a search for lower electronic states (23 atoms): 27 s on 16 vCPUs (AMD EPYC).", "RPBE single point of a molecule in our DFT code, with a search for lower electronic states (23 atoms): 22 s on 16 vCPUs (AMD EPYC).", "rev-vdW-DF2 single points on 2 structures in our DFT code, with a search for lower electronic states (87 atoms): 768 s on 32 vCPUs (Intel Xeon).", "RPBE single points on 2 structures in our DFT code, with a search for lower electronic states (87 atoms): 649 s on 32 vCPUs (AMD EPYC 9755).", "r²SCAN+rVV10 force constants by finite differences in our DFT code, 3 runs (64 to 87 atoms): 475 to 2,186 s each on 32 vCPUs (AMD EPYC, Intel Xeon).", "r²SCAN+rVV10 force constants by finite differences in our DFT code (23 atoms): 89 s on 16 vCPUs (AMD EPYC)."]}